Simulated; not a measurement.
{"material": "amorphous Si₃₇Al₃₃La₃₀ oxide", "nominal_atomic_percent": {"Al": 12.29, "La": 11.17, "O": 62.76, "Si": 13.78}, "how_its_cells_were_made": "The learned potential PET-MAD-S 1.6 cooled 6 melts of about 102 atoms (starting temperature 4200 to 4400 K) at 92 to 97 K/ps, with its pressure corrected to DFT's, to 45% of their starting temperature, and then to 300 K in a few ps. VASP, in r²SCAN+rVV10 without spin, then relaxed each glass's atoms and volume at 0 K. Springs kept the hot anions from pairing. So fast a quench leaves more disorder than a real glass has, and the composition may really crystallise or unmix.", "cell": "Number 3 of 6. One cell's values scatter about the glass's.", "atoms_in_the_cell": {"Al": 13, "La": 11, "O": 64, "Si": 14}, "structure": {"method": "A learned potential's quench, last relaxed in r²SCAN+rVV10 by our DFT code.", "cubic_cell_side_angstrom": 11.152, "positions_angstrom": {"Al": [[3.11, 7.21, 7.2], [3.16, 7.73, 0.69], [0.6, 8.39, 7.59], [2.03, 4.28, 7.42], [6.47, 8.3, 0.66], [5.41, 0.33, 7.66], [3.04, 1.53, 6.44], [4.23, 2.96, 8.96], [3.32, 2.29, 0.85], [1.89, 6.28, 9.7], [6.46, 10.67, 5.16], [4.81, 1.81, 3.88], [6.52, 7.29, 5.42]], "La": [[4.63, 9.15, 3.25], [5.68, 5.24, 10.77], [1.48, 2.53, 3.63], [0.33, 9.79, 2.42], [0.17, 4.17, 0.08], [8.12, 7.97, 8.52], [6.25, 0.96, 10.81], [10.55, 10.96, 9.56], [9.14, 1.56, 3.01], [9.91, 3.51, 7.11], [4.31, 4.99, 4.36]], "O": [[4.54, 7.94, 7.85], [4.78, 8.08, 1.21], [5.63, 4.85, 2.17], [5.0, 4.48, 8.48], [2.46, 9.39, 0.82], [9.04, 7.19, 10.45], [10.63, 1.29, 7.57], [8.79, 9.76, 6.98], [9.83, 5.83, 4.75], [8.08, 10.75, 4.55], [6.03, 8.97, 5.36], [9.69, 3.54, 9.53], [2.96, 2.75, 7.76], [10.39, 3.54, 3.57], [9.51, 2.85, 0.84], [3.85, 9.68, 9.85], [10.62, 8.57, 9.04], [7.38, 9.84, 0.1], [10.6, 7.27, 6.82], [6.18, 2.78, 4.48], [8.1, 7.13, 6.15], [7.21, 5.74, 8.52], [6.87, 9.12, 2.34], [8.59, 1.17, 10.12], [0.93, 7.29, 4.07], [7.16, 3.26, 10.71], [9.27, 10.46, 2.09], [3.62, 2.49, 5.05], [3.96, 0.15, 6.81], [3.61, 7.32, 4.51], [1.87, 7.48, 8.47], [9.67, 8.61, 4.68], [4.18, 3.16, 10.71], [8.32, 5.07, 2.77], [1.48, 1.07, 5.81], [10.94, 5.72, 2.33], [7.13, 0.67, 1.83], [2.31, 9.51, 3.88], [8.62, 2.36, 5.43], [1.55, 0.04, 10.2], [10.77, 9.07, 0.33], [0.74, 3.82, 6.37], [5.76, 5.85, 6.23], [1.56, 4.68, 9.1], [6.03, 10.06, 8.5], [10.49, 10.98, 5.26], [5.99, 7.96, 10.03], [5.32, 1.63, 8.78], [2.13, 6.95, 1.84], [6.38, 6.68, 3.78], [6.56, 0.91, 6.37], [3.75, 0.58, 0.37], [0.6, 10.17, 7.44], [1.99, 8.28, 6.26], [6.92, 3.57, 6.94], [3.36, 6.5, 10.6], [0.23, 0.87, 2.77], [3.95, 2.33, 2.48], [7.08, 6.68, 1.1], [2.09, 4.91, 3.51], [1.7, 2.9, 1.07], [5.26, 0.14, 4.05], [0.48, 6.62, 10.69], [3.02, 5.54, 6.69]], "Si": [[2.2, 8.13, 4.68], [9.82, 5.02, 3.36], [6.88, 5.83, 2.48], [8.7, 2.75, 10.57], [9.2, 10.01, 5.46], [0.26, 0.31, 6.53], [10.51, 7.81, 10.53], [1.29, 6.17, 2.92], [5.02, 8.88, 9.06], [9.62, 7.22, 5.56], [6.23, 4.96, 7.53], [7.06, 2.41, 5.78], [7.74, 10.31, 1.67], [2.85, 10.54, 10.85]]}}, "density": {"method": "The volume that VASP's r²SCAN+rVV10 gave after the learned potential's quench.", "known_error": "It was 4% from the measured density (root mean square) in 45 oxide glasses and dense films.", "g_per_cm3": 3.95}, "thermal_conductivity": {"method": "Calculated by the harmonic theory of Allen and Feldman, in r²SCAN+rVV10 without spin, by our plane-wave PAW DFT code. That relaxed the cell's atoms again at its volume, to 0.003 eV/Å, and found its force constants by perturbation theory, at 500 eV and Γ. They were interpolated to 4×4×4 wavevectors, with the long-ranged forces of the Born charges. A mode's diffusivity sums its couplings to the others by the heat flux, and we gave that sum's delta function a Gaussian's standard deviation of 1.3 meV, which is four spacings of the lower half of the modes. The modes have Bose–Einstein statistics, and the structure is frozen at every temperature. Anharmonicity, the long free paths of sound waves, any electrons' heat and a film's interfaces are left out.", "known_error": "It usually reads low, and it failed its check on films. For about 55 bulk oxide glasses at room temperature, it gave a median 0.8 of the measured value, and 0.65 to 1.1 for eight in ten. About a quarter of those were measured as diffusivities, which we multiplied by our own heat capacities. For 19 oxide and nitride films the median was 0.8 too, but that range was 0.5 to 1.6, and it predicted the changes between one laboratory's films no better than assuming none. In–Zn and In–Ga–Zn oxides read 0.45 to 0.75, and no oxide of Hf or Zr could be checked. Other temperatures are nearly unchecked, and the cold values can be much lower still, as Si₃N₄'s was at 100 K.", "at_300_k_w_per_m_k": 0.734, "along_x_y_and_z_at_300_k_w_per_m_k": [0.722, 0.752, 0.729], "by_temperature_w_per_m_k": {"100 K": 0.37, "150 K": 0.511, "200 K": 0.611, "250 K": 0.682, "300 K": 0.734, "400 K": 0.802, "500 K": 0.843, "600 K": 0.869}}, "dielectric_response": {"method": "Perturbation theory in r²SCAN+rVV10 by our DFT code, on a shifted 2×2×2 mesh, with the ions' part from the harmonic modes at Γ. One soft mode can dominate that part in a cell.", "known_error": "These weren't themselves checked against measurements. In 356 oxide cells both constants were a median 2% above those of a method in VASP, whose static constant erred by about 25% against measured oxides. That one was 1.6 to 1.8 times too high for five of nine films with much La or Zr, and only 0.4 to 0.6 of the four highest measured constants, those of Nb₂O₅, SrTa₂O₆, LaLuO₃ and a bismuth borate.", "electronic_dielectric_constant": 2.98, "static_dielectric_constant": 10.0, "mean_born_charges_e": {"Al": 2.71, "La": 3.95, "O": -1.92, "Si": 3.17}}, "run_times": ["r²SCAN+rVV10 relaxation, perturbation theory with a field and Allen–Feldman sums in our DFT code (102 atoms): 524 s on 16 vCPUs (AMD EPYC)."]}